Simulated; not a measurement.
{"formula": "Co13Rh3", "space_group": "P-6m2", "property": "magnetocrystalline anisotropy and orbital moments", "method": {"name": "r²SCAN with spin–orbit coupling, in the projected form, by second variation, summed by tetrahedra, without the spins' canting", "program": "dft", "known_error": "On 20 ferromagnetic metals in our tests, given their measured structures and orders, it had the measured easy direction for 16 and the anisotropy constant within a factor of two for 10, but another order can reverse its sign. r²SCAN has no unique form for spins that can tilt. On 60 random magnets with small cells, in the DFT code but with smearing, older PAW data and coarser k-meshes, the spin–orbit part in its multicollinear form, which we trust less, differed from the projected form's by a median of 21%, and had the other sign for 6."}, "notes": ["The anisotropy is for 0 K, and includes the dipolar energy. We haven't tested the orbital moments against measurements.", "An element's sites are numbered as they come in the structure.", "The remaining notes are on the crystal's structure and ground state.", "r²SCAN puts the magnetic metals Cr, Fe and Co too low in energy beside many of their compounds, so one that has been made can seem unstable, most of all where that element is among its competing phases.", "r²SCAN can give a metal moments that are too large, or that the real one lacks, and can choose the wrong order."], "caution": "The crystal's structure or ground state is in some doubt; see the notes after the results.", "values": {"anisotropy_constant_MJ_per_m3": -0.44, "anisotropy_energy_meV_per_magnetic_atom": -0.039, "easy_plane_at_right_angles_to": "c", "direction_is_clear_of_the_k_point_error": true, "field_that_turns_it_out_of_the_plane_T": 0.64, "spin_magnetisation_T": 1.72, "orbital_moments_μB": {"spins along c": {"Co1": 0.083, "Co2": 0.086, "Co3": 0.081, "Co4": 0.087, "Rh1": 0.057, "Rh2": 0.056}, "spins along a": {"Co1": 0.086, "Co2": 0.088, "Co3": 0.09, "Co4": 0.083, "Rh1": 0.064, "Rh2": 0.051}}}, "structure": {"cell": {"a": 5.081, "c": 8.223}, "sites": [["Co", "1a", 0, 0, 0], ["Co", "3j", 0.4961, 0.5039, 0], ["Co", "3k", 0.8405, 0.1595, 0.5], ["Co", "6n", 0.165, 0.835, 0.2452], ["Rh", "1d", "1/3", "2/3", 0.5], ["Rh", "2i", "2/3", "1/3", 0.2528]], "relaxed_in": "r²SCAN", "starting_structure": "a calculated one from the Alexandria database"}, "ground_state": {"method": "r²SCAN", "program": "dft", "energy_above_hull_meV_per_atom": 26, "magnetic_order": "ferromagnetic"}, "notes_on_the_results": {"notes": ["Spin–orbit coupling is added to the collinear state by second variation. In r²SCAN the spin moments within atomic spheres are Co1 1.96, Co2 2.03, Co3 2.07, Co4 2.03, Rh1 0.91, Rh2 0.82 μB. The magnetic atoms are taken to be those of Co1, Co2, Co3 and Co4.", "The spins lie in the plane at right angles to c. Along c they cost 0.0389 meV per magnetic atom more, so K = −0.44 MJ/m³, to within about 0.03 from the k-points and how they are summed.", "In meV per magnetic atom, the energy along a less that along c is made of −0.0391 from spin–orbit coupling in second variation with smearing, −0.0013 from removing the smearing and +0.0014 from the dipolar fields between the atoms (without a sample's shape). Half the change in each element's spin–orbit energy is Co −0.0346, Rh −0.0047. That splits what two elements cause together equally between them, and would add up to the first part if second order were exact.", "Orbital moments are means over a site's atoms, projected on orthogonalised (Löwdin) atomic orbitals, in second variation, and positive where parallel to the atom's spin.", "As a magnet it has no easy axis, and so no magnetic hardness.", "The dipolar part is summed over the spin density of the run without spin–orbit coupling. It leaves out each atom's field on itself, taking an atom to be all the points that lie nearest to it. With touching spheres as the atoms, it would be +0.002 meV per magnetic atom, in place of +0.001.", "In its projected form, r²SCAN sees the spin density only along the direction that is being tested, so a tilt of the spins away from that direction has no exchange field. Symmetry lets the spins cant when they lie along some of these directions. The projected form leaves out the energy of that canting, which can exceed the whole anisotropy, and reverse its sign.", "The finest k-mesh has 2,560 points. The directions' energies are summed on it by tetrahedra, which have no smearing but converge more slowly with the k-mesh. The density, the spin and orbital moments and the elements' shares have a Gaussian smearing of 0.1 eV. The PAW data and the cutoff, of 561 eV, are the defaults of the DFT code.", "The remaining notes are on the crystal's structure and ground state.", "The ground state leaves out spin–orbit coupling, which is strong on Rh, and can change or remove the moments, and with them the order and any gap."]}, "run_times": {"this_property": ["r²SCAN single point (16 atoms, 320 k-points, spin-polarised): 30 s on 8 vCPUs (Intel Xeon).", "NumPy and SciPy, dipolar sum over the spin density: 8 s on 8 vCPUs (Intel Xeon).", "r²SCAN single point with force-theorem magnetic anisotropy, continued from the converged state (16 atoms, 320 k-points, 2,560-point k-mesh for the non-self-consistent bands, spin-polarised): 6.4 min on 8 vCPUs (Intel Xeon).", "Together these used 56 vCPU-minutes."]}}